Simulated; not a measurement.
{"formula": "Sr2Cu4AgGe3", "space_group": "P-4m2", "property": "Bader charges", "method": {"name": "r²SCAN, with Bader's analysis of the density", "program": "our DFT code", "known_error": "In our tests on over 100 crystals, our DFT code's and VASP's mean charges of an element differed by 0.01 e in the median, and by about 0.3 e at most, in perchlorates, where our DFT code's match a calculation with all the electrons."}, "notes": ["Sites are numbered by element in the order of the structure's list, and are given only where an element's atoms differ by 0.05 e or more.", "A Bader charge is not an oxidation state: in a salt it's usually smaller, and in an alloy it also counts how the atoms share the space.", "Our own script averages the atoms' charges, and gives any maximum of the density on a bond between two like atoms of a non-metal or metalloid to those atoms.", "Electrons between the atoms, as in an electride, count as an atom's unless the density has a maximum there."], "structure": {"cell": {"a": 4.32, "c": 10.041}, "sites": [["Sr", "2g", 0, 0.5, 0.244], ["Cu", "1a", 0, 0, 0], ["Cu", "1b", 0.5, 0.5, 0], ["Cu", "2g", 0, 0.5, 0.6335], ["Ag", "1c", 0.5, 0.5, 0.5], ["Ge", "1d", 0, 0, 0.5], ["Ge", "2g", 0, 0.5, 0.8761]], "relaxed_in": "r²SCAN", "starting_structure": "a calculated one from the Alexandria database"}, "values": {"mean_charges_e": {"Sr": 1.39, "Cu": -0.21, "Ag": -0.3, "Ge": -0.54}, "charges_of_unlike_sites_e": {"Cu1": -0.17, "Cu2": -0.17, "Cu3": -0.26, "Ge1": -0.46, "Ge2": -0.58}, "mean_basin_volumes_Å3": {"Sr": 18.0, "Cu": 16.2, "Ag": 20.5, "Ge": 22.0}}, "ground_state": {"method": "r²SCAN", "program": "our DFT code", "energy_above_hull_meV_per_atom": 63, "magnetic_order": "none"}, "run_times": {"this_property": ["Our DFT code, r²SCAN single point with Bader charges (10 atoms, 486 k-points): 48 s on 4 vCPUs (AMD EPYC)."]}}